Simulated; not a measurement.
{"material": "amorphous Ni₅₂Si₂₉Nb₁₉", "nominal_atomic_percent": {"Nb": 19.0, "Ni": 52.0, "Si": 29.0}, "how_its_cells_were_made": "The learned potential PET-MAD-S 1.6 cooled 6 melts of about 100 atoms (starting temperature 1900 to 2300 K) at 21 to 26 K/ps, with its pressure corrected to DFT's, to 45% of their starting temperature, and then to 300 K in a few ps. VASP, in r²SCAN at one k-point, without spin, then relaxed each glass's atoms and volume at 0 K. So fast a quench leaves more disorder than a real glass has, and the composition may really crystallise or unmix.", "cell": "Number 5 of 6. One cell's values scatter about the glass's.", "atoms_in_the_cell": {"Nb": 18, "Ni": 50, "Si": 28}, "structure": {"method": "A learned potential's quench, relaxed in r²SCAN by VASP.", "cubic_cell_side_angstrom": 10.585, "positions_angstrom": {"Nb": [[3.78, 7.58, 2.24], [8.02, 1.39, 1.79], [1.49, 1.69, 5.5], [8.39, 10.58, 8.3], [1.08, 3.62, 9.64], [8.33, 9.67, 0.77], [5.15, 1.19, 0.62], [4.51, 4.69, 2.82], [8.57, 8.0, 9.32], [6.65, 0.01, 5.58], [3.19, 5.41, 9.11], [5.25, 4.56, 6.67], [4.69, 2.84, 8.82], [6.98, 7.09, 5.4], [9.36, 1.19, 5.94], [8.83, 6.9, 1.8], [2.17, 1.12, 0.28], [1.73, 3.53, 2.79]], "Ni": [[0.09, 4.83, 1.43], [4.65, 9.47, 6.76], [7.56, 5.77, 10.31], [9.56, 1.42, 10.23], [10.57, 9.24, 7.66], [10.53, 0.3, 1.58], [3.0, 5.92, 6.28], [2.19, 10.1, 6.89], [1.97, 9.18, 9.39], [0.74, 7.03, 8.72], [6.74, 2.25, 6.91], [6.41, 4.42, 4.49], [3.58, 0.09, 4.77], [1.19, 7.57, 6.06], [9.74, 7.68, 4.35], [1.79, 9.26, 1.38], [10.41, 1.77, 3.43], [4.96, 7.04, 7.27], [8.62, 9.18, 5.96], [0.11, 3.28, 7.04], [9.5, 3.47, 4.87], [0.03, 8.09, 0.31], [3.86, 0.09, 8.89], [9.46, 5.11, 8.27], [9.7, 5.59, 5.84], [3.73, 10.17, 2.42], [6.17, 9.62, 9.82], [4.29, 7.75, 9.65], [7.15, 1.71, 9.77], [8.73, 3.71, 0.05], [4.98, 5.88, 0.62], [5.98, 3.62, 0.33], [2.58, 5.37, 1.18], [8.78, 3.63, 2.62], [3.72, 2.07, 2.71], [6.19, 2.8, 2.66], [7.16, 3.93, 8.61], [7.39, 6.31, 7.7], [8.21, 5.67, 3.85], [5.12, 2.32, 4.89], [6.25, 6.93, 2.7], [0.25, 1.09, 8.13], [1.05, 6.98, 2.39], [4.72, 6.43, 4.63], [1.84, 8.95, 3.89], [1.21, 4.46, 5.17], [5.99, 9.43, 1.8], [9.06, 10.34, 3.69], [5.26, 8.87, 4.11], [2.68, 3.56, 7.13]], "Si": [[1.06, 5.3, 7.35], [5.89, 0.54, 8.17], [10.4, 8.88, 2.53], [4.11, 1.24, 6.63], [10.55, 10.07, 9.83], [6.66, 8.65, 7.57], [6.38, 7.65, 0.41], [2.13, 7.29, 0.12], [2.33, 1.64, 8.24], [9.56, 7.36, 7.0], [7.5, 2.36, 4.49], [1.82, 0.64, 3.0], [2.37, 6.16, 4.04], [7.55, 8.77, 3.46], [3.44, 8.19, 5.33], [9.05, 2.67, 8.43], [5.53, 0.63, 3.27], [7.03, 4.89, 1.85], [3.33, 3.78, 4.94], [10.42, 2.61, 1.26], [5.69, 5.62, 9.06], [7.95, 4.28, 6.42], [0.26, 9.69, 5.39], [10.42, 5.44, 3.62], [3.54, 3.42, 0.57], [9.96, 5.9, 10.27], [2.84, 7.9, 7.73], [3.86, 9.53, 0.28]]}}, "density": {"method": "The volume that VASP's r²SCAN gave after the learned potential's quench.", "known_error": "Against 31 measured amorphous metals it was 3% high on average, and its root-mean-square error in a change was 9%.", "g_per_cm3": 7.55}, "resistivity": {"method": "Calculated by the Kubo–Greenwood formula, in r²SCAN without spin, by our plane-wave PAW DFT code, at 500 eV on a shifted 3×3×3 mesh. The formula's delta function is broadened to a half-width of 0.1 eV at 1/e of its height. The conductivity is averaged over the axes. The structure is VASP's relaxed one, with no thermal motion, so the temperature enters only by the Fermi function. Spin–orbit coupling, localisation beyond the cell, and a real sample's impurities, voids and surfaces are left out.", "known_error": "It narrowly missed our bar on 93 measured amorphous metals with under 40% of Mn, Fe and Co. It was about 10% low on average, and the root-mean-square error of the logarithm was 26% (32% among films), against 53% for one constant. By a split made afterwards, the 71 that are based on transition metals give 21% against 28%, with 83% of clearly different pairs in the right order, where our bar is 85%. All ten that measure over 300 µΩ cm came out at 0.4 to 0.7 of that. Only one of the 93 held nitrogen, and none was a boride or phosphide of an early transition metal.", "at_300_k_microohm_cm": 184.0, "at_other_broadenings_microohm_cm": {"0.05 eV": 184.0, "0.2 eV": 176.0, "0.4 eV": 174.0}, "notes_on_the_results": {"cautions": ["Among the checked alloys that were calculated at 100 to 200 µΩ cm, one constant did as well as this method (22%), so a small difference from another such alloy may not be real."]}}, "density_of_states": {"method": "Our sums over the same levels, in r²SCAN without spin, by our plane-wave PAW DFT code, each broadened by exp(−x²/s²) with s = 0.15 eV, and counting both spins.", "known_error": "It wasn't checked against measurements. A measured Sommerfeld coefficient is larger than the bare one, by the electrons' coupling to vibrations and spins.", "at_the_fermi_level_per_ev_and_atom": 0.59}, "run_times": ["r²SCAN ground state and Kubo–Greenwood sums in our DFT code (96 atoms): 151 s on 16 vCPUs (AMD EPYC)."]}